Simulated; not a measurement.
{"property": "core-level binding energies and their shifts (XPS)", "surface": "hydroxylated wurtzite ZnO(0001), with 5.6 bridging OH per nm²", "species": "What this step leaves on the surface.", "step": "First ligand exchange, on hydroxylated wurtzite ZnO(0001), with 5.6 bridging OH per nm²: ZrCl₄ binds at O–H and loses Cl as HCl", "equation": "O–H* + ZrCl₄ → O–ZrCl₃* + HCl", "notation": "A star marks what is bound to the surface.", "molecules": ["ZrCl₄, zirconium tetrachloride", "HCl, hydrogen chloride"], "structure_from": "r²SCAN+rVV10 in our DFT code relaxed it, after a search with a learned potential. In that functional the step's energy is -2.36 eV, where a negative one is downhill. That doesn't show that the step occurs, and the product may have lower forms.", "series": ["Core levels after a step on several surfaces: ZrCl₄ binds at X–H and loses Cl as HCl, changing the surface", "Core levels after a step on hydroxylated wurtzite ZnO(0001), with 5.6 bridging OH per nm²: MCl₄ binds at O–H and loses Cl as HCl, changing the central atom M", "Core levels after a step on hydroxylated wurtzite ZnO(0001), with 5.6 bridging OH per nm²: ZrL₄ binds at O–H and loses L as HL, changing the ligand L"], "slab": "The slab was cut from the bulk crystal, with 4 bilayers, of which the lowest 2 are held. It has one OH for every two top Zn, at places that were sought with the learned potential PET-MAD and ranked in r²SCAN+rVV10. Its back has H on half of the O, which fills its bands. Here its cell has 54 O, 48 Zn, 11 H, Zr and 3 Cl in all, on 1.08 nm², which makes 0.92 of the added species per nm². The slab is undoped, so the field of the crystal's spontaneous polarisation isn't screened by carriers.", "definition": "A binding energy is the energy that takes one electron out of that atom's core shell, with the other electrons relaxed and the nuclei held, as in the main line of an X-ray photoelectron spectrum (XPS). It counts from the clean face's vacuum level, with the substrate's own lines held where they are on the clean face, as spectra are aligned in practice. A measured spectrum counts from the sample's Fermi level, and so lies several eV lower, so it's the distances between the lines here, the substrate's included, that compare with one. A shift is this line less the other, so that a positive one is a higher binding energy. Its initial-state part is the change in the depth of the shell's Kohn–Sham level without a hole, and its final-state part is the rest, which is negative where the hole is better screened. Satellites, multiplets and vibrations are left out.", "method": "Plane-wave PAW DFT in VASP 6.6.1, in r²SCAN, HSE06 and PBEsol, all on that one structure, with a cutoff of 450 eV, real-space projectors, Gaussian smearing of 0.05 eV, the Γ point, and the Coulomb kernel cut off across the vacuum. The PAW files are O, Zn, H, Zr_sv and Cl_GW. Each energy is the difference of two self-consistent total energies, with and without the hole (ΔSCF). The hole is spherical and has no spin, and the rest of the core is frozen. The runs have no spin. The electron leaves the slab. Our own classical correction turns the thin slab, with a hole in every cell, into a thick solid with one hole. It treats the hole as a charge in a layered dielectric (after Komsa and Pasquarello, Phys. Rev. Lett. 110, 095505, 2013), whose permittivity is the slab's own answer to a field in r²SCAN. With a hole the bands' fillings are held, with few or no empty bands, so VASP's warnings of too few bands and of their order are expected. The energy is minimised until a step gains under 3 meV, or for at most 16 steps (twice, if those still gain over 30), in PBEsol from the ground state's orbitals, and then in each other functional from the last one's. That aims at the state which grows out of the ground state, though where the hole pulls an empty level down, electrons can drift into it. Charges are Bader's, from critic2, and count the hole's own. They're only a rough guide to a shift, since a hole makes its atom's basin swell, and the border between two atoms of one element moves easily. So a species' gain of Bader electrons overstates what the hole draws from the slab, most of all where its atom is bonded to the surface. A bond here is a distance within about 0.4 Å of the sum of two covalent radii.", "scale": "The calculation gives only differences, so each functional is made to match one measured line of each element, which no shift depends on: Zr 3d5/2 at 178.8 eV from the Fermi level in zirconium (as given by the X-Ray Data Booklet), with HSE06 made to match r²SCAN on ZrCl4 gas instead; Cl 2p3/2 at 207.39 eV in HCl gas (as given by Beach, 1985); O 1s at 539.9 eV in H2O gas (as given by Ozaki et al., 2016); Zn 2p3/2 at 1021.8 eV from the Fermi level in zinc (as given by the X-Ray Data Booklet), with HSE06 made to match r²SCAN on ZnMe2 gas instead. ", "known_errors": "Our lab check was on OH, water and small molecules on oxides, half of them on TiO₂. r²SCAN missed 14 measured shifts between two lines of one element in one sample by 0.30 eV on average, or 11% of their mean size (HSE06 by 0.31 eV and PBEsol by 0.29 eV), and by 1.1 at most, and had the right sign in 14 of the 14 of 0.2 eV or more. It missed 4 distances between lines of unlike elements by 0.34 eV on average, or 0.16% (HSE06 by 0.26 eV and PBEsol by 0.53 eV), and by 0.5 at most. That met our own marks. It had no case like this one, with such a species on this sort of substrate, so these values' errors may be larger. A transition metal's own line in a compound is less sure: r²SCAN missed 6 measured shifts of Ti, Cr, Fe and Co between gases by 0.45 eV on average, or 18% (HSE06 by 0.30 eV). The scale of Zr and Zn is set in a metallic crystal, and carries over to other materials less well. On such scales r²SCAN's binding energies of gases were off from measurements by -0.1 to +0.1 eV for Sn, -1.2 to -0.3 eV for Ti, -1.1 to -0.3 eV for Cr, +0.3 to +0.4 eV for Fe and +0.2 to +0.9 eV for Co (at most 0.3%), and no other element was tested. A distance between such a line and another element's has that error too, and shifts between like compounds should be surer. On the molecules by which we chose the PAW files, r²SCAN's shifts differed on average from those of all-electron PySCF, whose whole core relaxes, by 0.05 eV for Zr (2%; 4 molecules; 0.05 eV in the final-state part alone), 0.09 eV for Cl (3%; 7 molecules; 0.03 eV in the final-state part alone), 0.03 eV for O (2%; 8 molecules; 0.05 eV in the final-state part alone) and 0.14 eV for Zn (6%; 3 molecules; 0.29 eV in the final-state part alone). In tests on a few insulators and semiconductors, a line moved by 0.03 eV on average and 0.16 at most with the holes twice as far apart, at the same coverage (21 holes, in PBEsol); by 0.03 eV on average and 0.10 at most with a thicker slab (9 holes, in PBEsol); by 0.01 eV on average and 0.08 at most with a finer k-mesh (15 holes, in PBEsol); by 0.03 eV on average and 0.13 at most with a cutoff of 600 eV and exact projectors (9 holes, in r²SCAN). Between our thin slabs of one compound, the distance of the substrate's own lines from each other varies by up to about 0.4 eV (0.7 in SrTiO₃). No shift of a surface species from a free molecule was checked against measurements, and such a one also has the error of the face's vacuum level. The lines are for this coverage, and include the field of the species in the other cells. In three PBEsol tests outside metals, a quarter of the coverage moved a line by 0.14 to 0.37 eV, or 14 to 27% of the species' change to the vacuum level. A line also depends on its structure: bonds 0.02 Å shorter moved one molecule's Hf 4f by 0.22 eV.", "not_calculated": "The lines of 1 further sort of atom in or beside the species.", "substrate": {"about": "Its own lines are of a hole on one atom near the clean slab's middle, which is only 5 Å under its outermost atoms, moved by their initial-state shifts to the mean of that element's atoms there.", "doubt": "This polar slab has a field of its own, which tilted the inner levels by about 0.14 eV a bilayer in a PBEsol test of one ending. That lowers the top's lines against the substrate's own by roughly 0.2 eV, which isn't taken out, and can be most of a shift.", "binding_energy_eV": {"Zn 2p3/2": {"r²SCAN": 1024.07, "HSE06": 1024.06, "PBEsol": 1024.09}, "O 1s": {"r²SCAN": 533.28, "HSE06": 533.11, "PBEsol": 533.52}}, "standard_deviation_of_those_atoms'_levels_in_r²SCAN_eV": {"Zn": 0.13, "O": 0.07}, "electronic_permittivity_in_the_slab's_middle_in_r²SCAN": 4.5, "change_of_the_vacuum_level_from_the_clean_face's_in_r²SCAN_eV": 2.26}, "lines": [{"line": "Zr 3d5/2", "atom": "Zr1", "which_is": "Zr in Cl3Zr, bonded to 3 Cl, and to 2 O of the surface", "atoms_like_it_with_itself": 1, "bond_lengths_ang": {"Cl": [2.38, 2.63, 2.65], "surface O": [1.83, 2.05]}, "height_over_the_clean_face's_outermost_heavy_atom_ang": 1.5, "doubt": "Its energy was slow to settle, probably as electrons drifted into a level that the hole pulls down. So every functional's value may include some or all of that transfer, and a measured line may be split, or lie higher. ", "binding_energy_eV": {"r²SCAN": 184.75, "HSE06": 184.75, "PBEsol": 184.39}, "shifts": [{"from": "free ZrCl4's Zr bonded to 4 Cl", "eV": {"r²SCAN": -4.6, "HSE06": -4.6, "PBEsol": -4.56}, "initial-state_part_in_r²SCAN_eV": -3.57, "final-state_part_in_r²SCAN_eV": -1.03}], "in_r²SCAN": {"bader_charge_without_and_with_the_hole_e": [2.45, 2.44], "species'_gain_of_bader_electrons_with_the_hole": 0.56, "correction_for_the_hole's_images_already_included_eV": 3.31}}, {"line": "Cl 2p3/2", "atom": "Cl2", "which_is": "Cl in Cl3Zr, bonded to Zr, and to Zn of the surface", "atoms_like_it_with_itself": 2, "bond_lengths_ang": {"Zr": [2.63], "surface Zn": [2.46]}, "height_over_the_clean_face's_outermost_heavy_atom_ang": 1.2, "binding_energy_eV": {"r²SCAN": 201.87, "HSE06": 201.86, "PBEsol": 201.89}, "shifts": [{"from": "free ZrCl4's Cl bonded to Zr", "eV": {"r²SCAN": -4.13, "HSE06": -4.16, "PBEsol": -4.12}, "initial-state_part_in_r²SCAN_eV": -2.86, "final-state_part_in_r²SCAN_eV": -1.27}], "in_r²SCAN": {"bader_charge_without_and_with_the_hole_e": [-0.69, 0.02], "species'_gain_of_bader_electrons_with_the_hole": 0.21, "range_of_the_like_atoms'_initial-state_shifts_from_this_one_eV": [0.0, 0.19], "correction_for_the_hole's_images_already_included_eV": 3.23}}, {"line": "Cl 2p3/2", "atom": "Cl3", "which_is": "Cl in Cl3Zr, bonded to Zr", "atoms_like_it_with_itself": 1, "bond_lengths_ang": {"Zr": [2.38]}, "height_over_the_clean_face's_outermost_heavy_atom_ang": 3.9, "binding_energy_eV": {"r²SCAN": 201.82, "HSE06": 201.84, "PBEsol": 201.85}, "shifts": [{"from": "free ZrCl4's Cl bonded to Zr", "eV": {"r²SCAN": -4.18, "HSE06": -4.18, "PBEsol": -4.16}, "initial-state_part_in_r²SCAN_eV": -3.27, "final-state_part_in_r²SCAN_eV": -0.91}], "in_r²SCAN": {"bader_charge_without_and_with_the_hole_e": [-0.67, 0.08], "species'_gain_of_bader_electrons_with_the_hole": 0.27, "correction_for_the_hole's_images_already_included_eV": 3.63}}, {"line": "O 1s", "atom": "O4", "which_is": "surface O bonded to H and Zn, and to Zr of the species", "atoms_like_it_with_itself": 1, "bond_lengths_ang": {"H": [1.01], "Zn": [2.0], "species Zr": [2.05]}, "hydrogen_bonds": ["donated to O, 1.61 Å from the H"], "height_over_the_clean_face's_outermost_heavy_atom_ang": 0.6, "binding_energy_eV": {"r²SCAN": 534.15, "HSE06": 534.1, "PBEsol": 534.19}, "shifts": [{"from": "the substrate's own line", "eV": {"r²SCAN": 0.88, "HSE06": 0.99, "PBEsol": 0.66}, "initial-state_part_in_r²SCAN_eV": 0.07, "final-state_part_in_r²SCAN_eV": 0.81}], "in_r²SCAN": {"bader_charge_without_and_with_the_hole_e": [-1.34, -0.84], "correction_for_the_hole's_images_already_included_eV": 3.16}}, {"line": "Zn 2p3/2", "atom": "Zn5", "which_is": "surface Zn bonded to 3 O, and to Cl of the species", "atoms_like_it_with_itself": 2, "bond_lengths_ang": {"O": [1.98, 2.02, 2.07], "species Cl": [2.46]}, "height_over_the_clean_face's_outermost_heavy_atom_ang": -1.1, "binding_energy_eV": {"r²SCAN": 1024.55, "HSE06": 1024.59, "PBEsol": 1024.45}, "shifts": [{"from": "the substrate's own line", "eV": {"r²SCAN": 0.48, "HSE06": 0.53, "PBEsol": 0.36}, "initial-state_part_in_r²SCAN_eV": 0.25, "final-state_part_in_r²SCAN_eV": 0.23}], "in_r²SCAN": {"bader_charge_without_and_with_the_hole_e": [1.3, 1.87], "correction_for_the_hole's_images_already_included_eV": 2.99}}, {"line": "O 1s", "atom": "O6", "which_is": "surface O bonded to Zn, and to Zr of the species", "atoms_like_it_with_itself": 1, "bond_lengths_ang": {"Zn": [1.93], "species Zr": [1.83]}, "height_over_the_clean_face's_outermost_heavy_atom_ang": 0.5, "binding_energy_eV": {"r²SCAN": 532.85, "HSE06": 532.77, "PBEsol": 533.0}, "shifts": [{"from": "the substrate's own line", "eV": {"r²SCAN": -0.43, "HSE06": -0.34, "PBEsol": -0.52}, "initial-state_part_in_r²SCAN_eV": -0.61, "final-state_part_in_r²SCAN_eV": 0.18}], "in_r²SCAN": {"bader_charge_without_and_with_the_hole_e": [-1.16, -0.72], "correction_for_the_hole's_images_already_included_eV": 3.23}}, {"line": "O 1s", "atom": "O7", "which_is": "surface O bonded to H and Zn", "atoms_like_it_with_itself": 1, "bond_lengths_ang": {"H": [0.96], "Zn": [1.95]}, "hydrogen_bonds": ["accepted from O, 1.61 Å from the H"], "height_over_the_clean_face's_outermost_heavy_atom_ang": 0.2, "binding_energy_eV": {"r²SCAN": 534.14, "HSE06": 534.04, "PBEsol": 534.22}, "shifts": [{"from": "the substrate's own line", "eV": {"r²SCAN": 0.86, "HSE06": 0.92, "PBEsol": 0.7}, "initial-state_part_in_r²SCAN_eV": -0.23, "final-state_part_in_r²SCAN_eV": 1.09}], "in_r²SCAN": {"bader_charge_without_and_with_the_hole_e": [-1.3, -0.8], "correction_for_the_hole's_images_already_included_eV": 3.09}}], "agreement_of_the_functionals": {"shifts_whose_sign_they_agree_on": 7, "shifts_whose_sign_they_disagree_on": 0, "their_mean_span": "0.14 eV, or 6% of the shifts' mean size"}, "clean_face's_top_atoms'_binding_energies_in_r²SCAN_eV": ["O bonded to H and 3 Zn, 0.0 Å deep: 534.63", "Zn bonded to 5 O, 1.1 Å deep: 1024.53", "Zn bonded to 4 O, 1.4 Å deep: 1024.38", "O bonded to 4 Zn, 1.7 Å deep: 533.29", "O bonded to 4 Zn, 2.1 Å deep: 533.06"], "structure": {"about": "In Å, with z along the outward normal. The atoms with lines are numbered, and the rest of the species and the slab's nearest atoms follow.", "cell_ang": [[11.174, 0.0, 0.0], [-5.587, 9.677, 0.0], [0.0, 0.0, 25.0]], "atoms": ["Zr1 0.00 0.00 0.00", "Cl2 1.72 1.95 -0.35", "Cl3 0.17 -0.24 2.37", "O4 -1.26 1.29 -0.97", "Zn5 1.00 2.66 -2.60", "O6 1.11 -1.07 -0.99", "O7 -0.62 3.79 -1.29", "Cl -1.95 -1.73 -0.51", "H -0.55 4.36 -0.52", "H -1.05 2.28 -0.94", "Zn 1.16 -0.71 -2.88", "Zn -1.68 4.12 -2.89", "O -0.71 2.51 -3.57", "Zn -1.74 0.99 -2.89", "O 2.01 4.30 -3.20", "O 2.01 1.01 -3.35", "Zn -1.76 -2.14 -2.84", "O 2.04 -2.44 -3.36", "O -0.83 5.73 -3.60", "Zn 0.95 5.95 -2.80", "O -0.74 -0.61 -3.48", "Zn 2.00 4.21 -5.25", "Zn 3.90 1.01 -2.84", "Zn 2.00 0.99 -5.32", "O -3.62 0.95 -3.35", "Zn 3.95 4.29 -2.83", "O -3.62 -2.15 -3.42", "Zn -0.78 2.57 -5.49", "O 1.12 2.62 -6.01", "Zn 0.98 -4.02 -2.82"]}, "run_times": ["the ground state of a slab in VASP, in PBEsol and then r²SCAN and then HSE06, with its answer to a field (117 atoms): 1,759 s on 16 vCPUs (AMD EPYC).", "a core hole of a slab in VASP, in PBEsol and then r²SCAN and then HSE06, 7 runs (117 atoms): 1,282 to 2,054 s each on 16 vCPUs (AMD EPYC, Intel Xeon)."]}